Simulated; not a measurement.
{"formula": "K2B4O5(OH)4", "space_group": "Pbcn", "property": "orbital make-up of the electronic states", "method": {"name": "r²SCAN, with Löwdin's projections of the states", "program": "our DFT code", "known_error": "In our tests on 61 crystals, our DFT code and VASP agreed within 0.05 eV on a centre and 1 point on a share nine times in ten, but another choice of orbitals often changes a share by 10 to 60% of itself, and typically moves a centre by 0.1 eV, or by 0.3 for an early metal's d and 0.7 for a metal's p."}, "notes": ["Our DFT code projects the states on free atoms' orbitals, made orthogonal by Löwdin's method, and our own script averages over energy, so counts and shares are approximate.", "A shell's centre is the mean energy of the middle 80% of its filled states, over all its element's atoms, and its marks are the means around their 10% and 90% points. Its count includes its share of the bonds, so a formally empty shell has one too.", "What a shell has below the lowest energy that is counted, as in the 2s bands of N, O and F, is left out, so its count can be short.", "Energies are from the valence-band top, and states are counted down to −12 eV, or −17 for K 3p. A shell may have gaps between its marks, so its centre is a mean and needn't be a level. Weight in a distant band can pull a mark far out, and the centre too.", "The shares of the highest filled and the lowest empty state are means over any states that are degenerate with them. Those within 0.3 eV can differ, since a flatter band nearby can outweigh that state.", "The remaining notes are on the crystal's structure and ground state.", "The gap in r²SCAN is typically 20 to 30% too narrow, by our tests."], "caution": "Some of these results are doubtful; see the notes after them.", "values": {"filled_shells": {"K 3p": {"electrons_per_atom": 6.0, "centre_eV": -10.99, "lower_mark_eV": -11.1, "upper_mark_eV": -10.9}, "H 1s": {"electrons_per_atom": 0.4, "centre_eV": -6.21, "lower_mark_eV": -8.1, "upper_mark_eV": -3.2}, "B 2p": {"electrons_per_atom": 1.1, "centre_eV": -4.78, "lower_mark_eV": -7.2, "upper_mark_eV": -2.3}, "O 2p": {"electrons_per_atom": 5.0, "centre_eV": -2.85, "lower_mark_eV": -7.0, "upper_mark_eV": -0.5}}, "shares_within_0.3_eV_of_the_valence_band_top_percent": {"O 2p": 98, "the rest": 1}, "shares_within_0.3_eV_of_the_conduction_band_bottom_percent": {"H 1s": 5, "B 2p": 3, "O 2p": 3, "the rest": 89}, "shares_of_the_highest_filled_state_percent": {"O 2p": 98, "the rest": 1}, "shares_of_the_lowest_empty_state_percent": {"H 1s": 4, "B 2p": 2, "O 2p": 1, "the rest": 92}}, "structure": {"cell": {"a": 10.156, "b": 6.635, "c": 12.129}, "sites": [["K", "8d", 0.1398, 0.1585, 0.0683], ["H", "8d", 0.0856, 0.3341, 0.4998], ["H", "8d", 0.146, 0.1433, 0.8071], ["B", "8d", 0.0467, 0.3719, 0.659], ["B", "8d", 0.1676, 0.4604, 0.3083], ["O", "4c", 0, 0.7547, 0.25], ["O", "8d", 0.0604, 0.5142, 0.8758], ["O", "8d", 0.0855, 0.2496, 0.5657], ["O", "8d", 0.1625, 0.4929, 0.6987], ["O", "8d", 0.2211, 0.1175, 0.8563]], "relaxed_in": "r²SCAN", "starting_structure": "a measured one from the Crystallography Open Database"}, "ground_state": {"method": "r²SCAN", "program": "our DFT code", "energy_above_hull_meV_per_atom": 0, "magnetic_order": "none"}, "notes_on_the_results": {"notes": ["The highest energy at which K 3p holds most of the states is −10.84 eV, and the next band begins 2.55 eV above that.", "The rest of the states lies in shells that aren't named, such as most elements' outer s, or in no orbital, as between the atoms. At the conduction-band bottom it is so large that the named shells are a poor description. Most metals' empty p shells aren't projected on, so their neighbours' counts and shares take in part of that weight."]}, "run_times": {"this_property": ["Our DFT code, r²SCAN single point with density of states (76 atoms, 36 k-points, 270-point k-mesh for the density of states): 1.9 min on 16 vCPUs (AMD EPYC)."]}}